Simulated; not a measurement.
{"material": "amorphous Al₆₂Y₂₁Hf₁₇ oxide", "family": "amorphous high-κ oxides", "design": {"base": "Al", "second": "Hf", "second_percent": 17, "third": "Y", "third_percent": 21, "fourth": null, "fourth_percent": 0, "nitrogen": 0}, "nominal_atomic_percent": {"Al": 23.98, "Hf": 6.58, "O": 61.32, "Y": 8.12}, "method": "One cell of this glass, which learned potentials quenched from the melt and DFT then relaxed. One cell's values scatter about the glass's. Springs kept the hot anions from pairing. So fast a quench leaves more disorder than a real glass has, and the composition may really crystallise or unmix. VASP then calculated the cells in r²SCAN+rVV10 at one k-point, without spin. A cell counts as relaxed if no force is over 0.15 eV/Å. A learned potential proposes how the ions follow a strain or a field, and directions in which it slides are pinned. That can leave one cell's modulus a fifth too high. The moduli are Voigt's averages, an upper bound. Neighbours are counted within 1.32 times the cation's usual distance to its three nearest anions, and their means are over the cations. The mean bond length averages each kind of bond's median. The formation energy is from the elements' crystals and molecules, whose runs had their own cutoff and k-meshes, with no correction. The electrons' responses are plain r²SCAN's. The spectrum is of independent electrons on a finer mesh, with the empty bands raised by HSE06's shift. Tauc's line is fitted where α is 30,000 to 200,000 per cm, and no gap is given where it ends well below the cells' lowest transitions. The index is at 633 nm, from ε∞ in a finite field, with that spectrum's dispersion.", "check_against_measurements": {"summary": "Against measurements on dense films and bulk glasses of oxides and oxynitrides, this method's mean error, and its root-mean-square error in a change, were: density 1% low and 5% (45 cases); Young's modulus 18% low and 21% (29 cases); index 1% high and 3% (34 cases); dielectric constant κ 3% low and 37% (76 cases); Tauc gap 13% low and 23% (31 cases, and 1 with no value). Over amorphous materials of all sorts, they were 1% high and 2% for 50 bond lengths, and 1% high and 13% for 53 coordination numbers. No formation energy or thermal conductivity was compared.", "properties": {"density": {"bar": "met", "least_change_taken_as_resolved": "12%"}, "Young's modulus": {"bar": "missed, with an error in a change of 21% (23% among films), against a bar of 11% and 64% for predicting no change", "least_change_taken_as_resolved": "26%"}, "refractive index": {"bar": "missed, with an error in a change of 4.1% among films, against a bar of 3.5% and 19% for predicting no change", "least_change_taken_as_resolved": "7%"}, "dielectric constant κ": {"bar": "missed, with an error in a change of 37% (45% among films), against a bar of 15% and 90% for predicting no change", "least_change_taken_as_resolved": "57%"}, "Tauc gap": {"bar": "missed, with an error in a change of 23%, against a bar of 9% and 39% for predicting no change", "least_change_taken_as_resolved": "26%"}, "mean bond length": {"bar": "missed, with an error in a change of 2.7% among films, against a bar of 2% and 22% for predicting no change", "least_change_taken_as_resolved": "4%"}, "mean coordination number": {"bar": "missed, with an error in a change of 13% (15% among films), against a bar of 10% and 69% for predicting no change", "least_change_taken_as_resolved": "17%"}}}, "atoms_in_the_cell": {"Al": 24, "Hf": 7, "O": 62, "Y": 8}, "density_g_per_cm3": 5.096, "youngs_modulus_gpa": 144.328, "mean_coordination": 5.487, "mean_bond_length_angstrom": 2.007, "formation_energy_ev_per_atom": -3.462, "static_dielectric_constant": 12.345, "refractive_index": 1.842, "tauc_gap_ev": 5.794, "bulk_modulus_gpa": 126.238, "shear_modulus_gpa": 55.11, "electronic_dielectric_constant": 3.322, "hse06_gap_between_levels_at_gamma_ev": 5.485, "failures": [], "structure_from_the_learned_potential": {"cubic_cell_side_angstrom": 10.554, "positions_angstrom": {"Al": [[7.882, 3.547, 1.978], [5.385, 3.151, 4.493], [1.492, 6.313, 0.997], [9.919, 6.822, 6.862], [6.272, 4.84, 10.416], [9.133, 10.186, 9.607], [1.365, 4.534, 8.901], [5.525, 2.157, 1.65], [3.148, 5.384, 5.296], [0.397, 4.481, 6.315], [0.148, 0.205, 4.538], [2.155, 8.514, 5.574], [10.104, 9.482, 7.133], [10.438, 2.628, 10.408], [6.286, 1.092, 6.554], [1.267, 8.737, 9.938], [5.053, 5.215, 2.793], [6.404, 9.998, 0.026], [9.588, 5.564, 2.699], [10.259, 2.018, 7.194], [3.668, 4.22, 10.495], [0.912, 0.529, 1.644], [8.433, 0.87, 1.299], [8.781, 8.37, 4.39]], "Hf": [[3.097, 1.348, 10.535], [4.119, 9.446, 8.04], [5.379, 8.002, 4.881], [8.327, 3.597, 5.356], [3.419, 0.647, 4.378], [7.742, 2.528, 9.062], [7.204, 8.55, 7.791]], "O": [[6.304, 3.966, 2.983], [3.407, 9.657, 6.169], [4.715, 9.642, 3.768], [8.524, 10.14, 7.827], [7.479, 4.542, 9.048], [5.453, 6.84, 3.216], [3.778, 4.677, 6.772], [9.08, 2.609, 0.916], [9.918, 0.009, 0.803], [0.367, 7.327, 0.076], [7.102, 8.516, 3.951], [6.581, 3.22, 0.495], [2.792, 7.381, 1.424], [9.085, 3.982, 3.425], [6.396, 4.155, 5.645], [1.623, 9.708, 4.355], [1.267, 2.047, 0.729], [0.701, 5.264, 2.189], [1.946, 10.054, 0.456], [7.36, 9.954, 1.71], [0.091, 9.452, 8.867], [2.724, 3.16, 9.36], [3.944, 2.871, 1.043], [4.701, 5.249, 1.098], [0.089, 0.452, 6.348], [0.612, 5.689, 7.699], [2.359, 5.444, 10.213], [7.923, 8.806, 9.984], [6.166, 9.858, 6.261], [1.499, 4.931, 5.038], [9.014, 8.288, 6.114], [1.057, 3.24, 7.517], [6.196, 2.041, 8.018], [6.507, 7.109, 6.21], [10.49, 4.286, 9.892], [4.054, 4.456, 4.054], [9.229, 7.172, 3.211], [8.366, 5.311, 1.427], [2.679, 0.674, 2.459], [5.18, 7.599, 8.187], [0.777, 8.132, 6.58], [7.369, 1.733, 5.258], [9.894, 1.633, 9.019], [9.178, 10.036, 4.102], [4.778, 1.77, 5.78], [3.352, 0.71, 8.631], [8.634, 7.029, 8.096], [6.696, 6.517, 10.498], [4.977, 1.761, 3.364], [3.33, 7.17, 5.188], [9.407, 5.371, 5.89], [2.829, 8.405, 9.158], [7.343, 1.796, 2.376], [5.867, 9.924, 8.851], [5.003, 0.642, 0.677], [10.32, 2.924, 5.454], [5.346, 8.625, 0.726], [7.69, 0.777, 10.193], [8.695, 2.91, 7.275], [0.224, 1.263, 3.136], [4.865, 4.825, 9.304], [2.293, 2.092, 5.086]], "Y": [[7.192, 7.714, 1.747], [1.027, 3.251, 3.586], [4.354, 7.002, 10.172], [3.232, 2.556, 7.208], [6.886, 0.146, 3.778], [5.856, 5.366, 7.394], [9.049, 6.078, 9.922], [3.646, 9.256, 1.876]]}}, "structure_relaxed_by_dft": {"cubic_cell_side_angstrom": 10.546, "positions_angstrom": {"Al": [[7.874, 3.546, 1.974], [5.374, 3.154, 4.494], [1.488, 6.301, 0.998], [9.908, 6.812, 6.855], [6.27, 4.838, 10.409], [9.126, 10.192, 9.592], [1.366, 4.532, 8.89], [5.521, 2.167, 1.656], [3.138, 5.385, 5.294], [0.395, 4.471, 6.308], [0.155, 0.206, 4.531], [2.15, 8.51, 5.567], [10.083, 9.476, 7.123], [10.435, 2.626, 10.404], [6.284, 1.083, 6.57], [1.262, 8.733, 9.925], [5.049, 5.219, 2.791], [6.393, 10.004, 0.02], [9.581, 5.553, 2.699], [10.257, 2.012, 7.186], [3.664, 4.216, 10.493], [0.919, 0.524, 1.647], [8.428, 0.868, 1.302], [8.779, 8.358, 4.389]], "Hf": [[3.101, 1.345, 10.544], [4.117, 9.44, 8.028], [5.384, 8.002, 4.885], [8.325, 3.577, 5.346], [3.419, 0.651, 4.378], [7.755, 2.531, 9.062], [7.195, 8.543, 7.794]], "O": [[6.293, 3.961, 2.974], [3.384, 9.67, 6.16], [4.72, 9.645, 3.778], [8.507, 10.15, 7.815], [7.485, 4.541, 9.052], [5.437, 6.846, 3.208], [3.777, 4.672, 6.763], [9.067, 2.608, 0.907], [9.916, 0.013, 0.801], [0.373, 7.325, 0.076], [7.101, 8.508, 3.953], [6.578, 3.218, 0.496], [2.79, 7.362, 1.431], [9.077, 3.97, 3.417], [6.394, 4.146, 5.636], [1.626, 9.696, 4.334], [1.266, 2.044, 0.736], [0.7, 5.243, 2.181], [1.944, 10.039, 0.453], [7.344, 9.954, 1.707], [0.082, 9.441, 8.853], [2.723, 3.151, 9.361], [3.935, 2.876, 1.06], [4.706, 5.246, 1.092], [0.091, 0.448, 6.339], [0.619, 5.686, 7.684], [2.354, 5.438, 10.205], [7.916, 8.805, 9.972], [6.142, 9.837, 6.264], [1.49, 4.931, 5.026], [8.99, 8.287, 6.118], [1.056, 3.236, 7.515], [6.195, 2.057, 8.019], [6.509, 7.094, 6.206], [10.483, 4.281, 9.882], [4.05, 4.458, 4.053], [9.23, 7.159, 3.218], [8.354, 5.306, 1.43], [2.684, 0.673, 2.446], [5.18, 7.606, 8.171], [0.764, 8.125, 6.561], [7.369, 1.722, 5.275], [9.888, 1.623, 9.014], [9.178, 10.024, 4.101], [4.78, 1.756, 5.78], [3.364, 0.704, 8.636], [8.631, 7.027, 8.094], [6.688, 6.52, 10.478], [4.973, 1.763, 3.369], [3.329, 7.172, 5.188], [9.39, 5.356, 5.893], [2.822, 8.399, 9.144], [7.344, 1.799, 2.382], [5.864, 9.931, 8.84], [5.011, 0.656, 0.676], [10.316, 2.913, 5.449], [5.33, 8.629, 0.709], [7.69, 0.778, 10.186], [8.698, 2.91, 7.272], [0.23, 1.263, 3.133], [4.862, 4.805, 9.294], [2.293, 2.099, 5.084]], "Y": [[7.178, 7.718, 1.734], [1.036, 3.25, 3.571], [4.346, 6.997, 10.154], [3.236, 2.546, 7.212], [6.885, 0.148, 3.783], [5.863, 5.359, 7.395], [9.041, 6.082, 9.916], [3.644, 9.231, 1.892]]}}, "run_times": ["melt and quench on the learned potential PET-MAD-S 1.6 (with VASP's single points, to correct its pressure), 6 runs (98 to 101 atoms): 6,777 to 7,028 s each on 4 vCPUs (AMD EPYC).", "r²SCAN+rVV10 relaxation in VASP, 6 runs (98 to 101 atoms): 225 to 1,073 s each on 16 vCPUs (AMD EPYC, Intel Xeon).", "r²SCAN response to a field in VASP, 4 runs (98 to 101 atoms): 747 to 1,093 s each on 16 vCPUs (AMD EPYC, Intel Xeon).", "r²SCAN+rVV10 force constants in VASP, 4 runs (98 to 101 atoms): 444 to 635 s each on 16 vCPUs (AMD EPYC, Intel Xeon).", "r²SCAN+rVV10 elastic constants in VASP, 6 runs (98 to 101 atoms): 593 to 888 s each on 16 vCPUs (AMD EPYC, Intel Xeon).", "HSE06 levels in VASP, 4 runs (98 to 101 atoms): 177 to 400 s each on 16 vCPUs (AMD EPYC).", "r²SCAN optical spectrum in VASP, 4 runs (98 to 101 atoms): 444 to 1,211 s each on 16 vCPUs (AMD EPYC, Intel Xeon)."]}